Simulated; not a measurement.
{"formula": "NaCN", "space_group": "Pmmn", "property": "refractive index and optical absorption", "method": {"name": "r²SCAN by independent particles, moved to HSE06's gap, without excitons, local fields, phonons or spin–orbit coupling", "program": "dft", "known_error": "In our tests on 54 crystals with direct gaps over 1.2 eV, it missed the refractive index measured below the gap by 3% on average, while Abbe numbers were about a quarter too high, and absorption near the edge was often only half the measured."}, "notes": ["Local fields, which are strong in a molecule or a molecular ion, would lower the index most along its bonds, and can halve the birefringence.", "The onsets share the error of HSE06's gap. In our tests on 19 crystals other than halides to which it gave over 6 eV, HSE06 missed the measured gap, mostly an edge of absorption, by 0.65 eV on average, and was usually too narrow.", "Coordinates of k are in the reciprocal axes of the conventional cell.", "The remaining notes are on the crystal's structure and ground state.", "The gap in r²SCAN is typically 20 to 30% too narrow, by our tests."], "caution": "The crystal's structure or ground state is in some doubt; see the notes after the results.", "values": {"refractive_index_at_long_wavelengths": 1.53, "electronic_permittivity": 2.34, "refractive_index_at_589_nm": 1.55, "refractive_index_at_589_nm_by_polarisation": {"along a": 1.45, "along b": 1.48, "along c": 1.7}, "birefringence_at_long_wavelengths": 0.232, "birefringence_at_589_nm": 0.243, "abbe_number": 48, "onset_of_direct_absorption_at_1_per_μm_eV": 7.09, "onset_above_band_gap_eV": 0.24, "onset_of_direct_absorption_at_10_per_μm_eV": 7.12, "direct_absorption_at_589_nm_per_μm": 0, "efficiency_of_an_ideal_solar_cell_0.5_μm_thick_by_direct_absorption_percent": 0.0}, "measured": ["Measured on NaCN (Fm-3m): refractive index 1.452 (at 589 nm, 298 K).", "Measured on NaCN (B1, Fm-3m): refractive index 1.452 (at 589 nm).", "Measured on NaCN (Fm-3m): refractive index 1.45 (at 590 nm)."], "structure": {"origin_choice": 2, "cell": {"a": 3.604, "b": 5.392, "c": 4.853}, "sites": [["Na", "2a", 0.25, 0.25, 0.2147], ["C", "2b", 0.25, 0.75, 0.3768], ["N", "2b", 0.25, 0.75, 0.1361]], "relaxed_in": "r²SCAN", "starting_structure": "a calculated one from the Materials Project"}, "ground_state": {"method": "r²SCAN", "program": "dft", "energy_above_hull_meV_per_atom": 191, "magnetic_order": "none"}, "notes_on_the_results": {"notes": ["Every transition is moved up by 1.19 eV, which makes the least direct gap 7.09 eV, as in HSE06. The band gap in HSE06 is 6.85 eV, and without phonons nothing is absorbed between the two.", "The transition across r²SCAN's least direct gap, at the zone-boundary point k = (0.5, 0.5, 0.5), is weak: its Kane energy 2|p|²/m is 0.94 eV, as a mean over polarisations (1.6 along a, 1.2 along b and 0.00 along c). Several states lie at each end, and the Kane energy is summed over those at one end. The first transition at that point whose mean Kane energy is 1 eV or more lies 1.97 eV higher. But absorption is strong just above that gap, so the transition across the least direct gap doesn't describe the edge.", "Some polarisation reaches 1 per μm at 7.09 eV, and at 7.28 eV all of them do, a spread of 0.19 eV. By axis, it is first reached at 7.09 eV along a, 7.09 eV along b and 7.28 eV along c.", "Up to 14 eV, the mean ε₂, smoothed, has 5 peaks, of which the lowest in energy and the most prominent are 1.5 at 7.4 eV, 3.6 at 9.2 eV, 2.8 at 11.0 eV and 2.7 at 12.1 eV.", "The remaining notes are on the crystal's structure and ground state.", "Learned potentials relaxed some other structures of this formula and put them higher, and DFT didn't calculate them, so one may still be lower."]}, "run_times": {"this_property": ["HSE06 single point with band energies (6 atoms, 54 k-points, bands at 7 k-points): 9 s on 16 vCPUs (AMD EPYC).", "r²SCAN single point with independent-particle optics, 2 runs (6 atoms, 180 k-points): 6 s (1 k-point for the optics, 14 empty bands) and 30 s (22 empty bands) on 4 vCPUs (AMD EPYC).", "Together these used 4.8 vCPU-minutes."]}}